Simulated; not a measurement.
{"formula": "Rb2CeTe3O12", "space_group": "R-3m", "property": "spin–orbit splittings at the band edges", "method": {"name": "r²SCAN with spin–orbit coupling", "program": "dft", "known_error": "In our tests on 11 semiconductors with no atom heavier than tellurium, r²SCAN's split-off energies were typically 5% under the measured ones (in Carrier and Wei, arXiv:cond-mat/0403409), while its gaps are usually too narrow, and its spin splittings have had only one test against measurement (Sakano et al., arXiv:1205.3005)."}, "notes": ["The bands, and so the gap, were made self-consistent with spin–orbit coupling, with no atom moved.", "The crystal has an inversion, which with time reversal keeps every level twofold, so no band's spins are split.", "Coordinates of k are in the reciprocal axes of the conventional cell.", "The remaining notes are on the crystal's structure and ground state.", "The gap in r²SCAN is typically 20 to 30% too narrow, by our tests."], "structure": {"cell": {"a": 7.268, "c": 19.156}, "sites": [["Rb", "6c", 0, 0, 0.3865], ["Ce", "3a", 0, 0, 0], ["Te", "9d", 0.5, 0, 0.5], ["O", "18h", 0.1321, 0.8679, 0.1833], ["O", "18h", 0.1401, 0.8599, 0.9298]], "relaxed_in": "r²SCAN", "starting_structure": "a calculated one from the Alexandria database"}, "values": {"r²SCAN_gap_without_the_coupling_eV": 2.13, "r²SCAN_gap_with_the_coupling_eV": 2.11, "valence_top_at": "zone-boundary point k = (0, 0.5, 1)", "conduction_bottom_at": "zone-boundary point k = (0, 0, 1.5)", "valence_spin_splitting_meV": 0, "valence_spin_splitting_coefficient_α_eV_Å": 0, "conduction_spin_splitting_meV": 0, "conduction_spin_splitting_coefficient_α_eV_Å": 0}, "ground_state": {"method": "r²SCAN", "program": "dft", "energy_above_hull_meV_per_atom": 0, "magnetic_order": "none"}, "notes_on_the_results": {"notes": ["Without the coupling, neither edge is a threefold level that lies clear of the other bands, so no split-off energy is given."]}, "run_times": {"this_property": ["r²SCAN+SOC single point with band energies (18 atoms, 50 k-points, with a search for the band edges over many further k-points): 15 s on 16 vCPUs (AMD EPYC)."]}}